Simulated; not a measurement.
{"formula": "CuIn2F8", "space_group": "C2/m", "property": "effective masses", "method": {"name": "r²SCAN without spin–orbit coupling or phonons, as the bare bands' conductivity masses, averaged over each edge's carriers at 300 K", "program": "The DFT code and BoltzTraP2 26.3.1"}, "notes": ["A carrier's mass is the harmonic mean over directions.", "The distance to the next band is the least at one k-point, among the states within 0.1 eV of the edge.", "Spin–orbit coupling on its heavy atoms can change the masses markedly.", "The moments are held in their order, which a real crystal may have lost at 300 K. Another order, even of nearly the same energy, can halve or double a heavy mass.", "Values are capped at 50 mₑ. A heavier mass is only rough, and the interpolation's noise can make it far too light.", "The remaining notes are on the crystal's structure and ground state.", "r²SCAN can choose the wrong magnetic order, or give one to a crystal that really has none."], "caution": "Some of these results are doubtful; see the notes after them.", "structure": {"cell": {"a": 8.783, "b": 6.642, "c": 4.905, "beta": 104.18}, "sites": [["Cu", "2a", 0, 0, 0], ["In", "4i", 0.3195, 0, 0.5715], ["F", "4i", 0.1418, 0, 0.7786], ["F", "4i", 0.4348, 0, 0.2397], ["F", "8j", 0.1504, 0.196, 0.2823]], "relaxed_in": "r²SCAN", "starting_structure": "a calculated one from the Alexandria database"}, "values": {"electron_mass_mₑ": 6.6, "electron_masses_by_direction_mₑ": {"at 21° from [101]": 3.4, "along b": 7.0, "at 11° from [10−1]": "over 50"}, "electron_density_of_states_mass_mₑ": 5.8, "effective_density_of_conduction_states_at_300_K_per_cm3": 3.5e+20, "distance_to_the_next_conduction_band_of_its_spin_eV": 1.11, "hole_mass_mₑ": 4.2, "hole_masses_by_direction_mₑ": {"at 24° from [101]": 1.8, "along b": 6.1, "at 8° from [10−1]": "over 50"}, "hole_density_of_states_mass_mₑ": 6.8, "effective_density_of_valence_states_at_300_K_per_cm3": 4.4e+20, "distance_to_the_next_valence_band_of_its_spin_eV": 0.72}, "ground_state": {"method": "r²SCAN", "program": "dft", "energy_above_hull_meV_per_atom": 31, "magnetic_order": "antiferromagnetic"}, "notes_on_the_results": {"notes": ["Electrons: 3.43 mₑ at 21° from [101], 6.97 along b and 53 at 11° from [10−1], with a harmonic mean of 6.62. Their density-of-states mass, with all bands and valleys, is 5.79 mₑ. At the edge's own wavevector, the next band of its spin lies 2.44 eV higher. Among the states within 0.1 eV of the edge, that vertical distance falls to about 1.11 eV.", "Holes: 1.79 mₑ at 24° from [101], 6.12 along b and 6200 at 8° from [10−1], with a harmonic mean of 4.16. Their density-of-states mass, with all bands and valleys, is 6.79 mₑ. At the edge's own wavevector, the next band of its spin lies 0.72 eV lower. Among the states within 0.1 eV of the edge, that vertical distance is no smaller.", "The gap of these bands, 1.26 eV, is well under HSE06's, 4.48, but HSE06 can overstate the gaps of such compounds, so either may be the nearer.", "The magnetic cell is twice as large as the crystal's primitive cell. That folds the bands, so the next band can be the same one, brought from another wavevector.", "The remaining notes are on the crystal's structure and ground state.", "Without a U, the gap in r²SCAN of a compound with moments on an open d shell can be several times too narrow."], "on_the_method": {"known_error": "We have no test on magnets or on bands as narrow as its electrons' and holes', whose masses depend strongly on the functional, and whose real carriers often hop as small polarons."}}, "run_times": {"this_property": ["r²SCAN single point with band energies, 4 runs (22 atoms, 160 k-points, spin-polarised): from 26 s (bands at 65 k-points) to 61 s (bands at 320 k-points) on 16 vCPUs (AMD EPYC), summing to 3.0 min.", "BoltzTraP2, band interpolation and Boltzmann transport (22 atoms, 4 bands, 320 irreducible k-points): 4 s on 4 vCPUs (AMD EPYC).", "Together these used 48 vCPU-minutes."]}}